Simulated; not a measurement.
{"formula": "MgBe2P2", "space_group": "P-3m1", "property": "refractive index and optical absorption", "method": {"name": "r²SCAN by independent particles, moved to HSE06's gap, without excitons, local fields, phonons or spin–orbit coupling", "program": "dft", "known_error": "In our tests on 54 crystals with direct gaps over 1.2 eV, it missed the refractive index measured below the gap by 3% on average, while Abbe numbers were about a quarter too high, and absorption near the edge was often only half the measured."}, "notes": ["The onsets share the error of HSE06's gap. In our tests on 150 semiconductors to which it gave 1 to 4 eV, HSE06 missed the measured gap by 0.3 eV on average, and was up to about 1 eV too narrow in ionic ones."], "caution": "Some of these results are doubtful; see the notes after them.", "values": {"refractive_index_at_long_wavelengths": 2.93, "electronic_permittivity": 8.57, "refractive_index_at_589_nm": 3.14, "refractive_index_at_589_nm_by_polarisation": {"across c": 3.1, "along c": 3.2}, "birefringence_at_long_wavelengths": 0.075, "birefringence_at_589_nm": 0.096, "abbe_number": null, "onset_of_direct_absorption_at_1_per_μm_eV": 3.8, "onset_above_band_gap_eV": 2.51, "onset_of_direct_absorption_at_10_per_μm_eV": 4.06, "direct_absorption_at_589_nm_per_μm": 0, "efficiency_of_an_ideal_solar_cell_0.5_μm_thick_by_direct_absorption_percent": 0.1}, "structure": {"cell": {"a": 3.645, "c": 6.203}, "sites": [["Mg", "1a", 0, 0, 0], ["Be", "2d", "1/3", "2/3", 0.3738], ["P", "2d", "1/3", "2/3", 0.7329]], "relaxed_in": "r²SCAN", "starting_structure": "a calculated one from the Materials Project"}, "ground_state": {"method": "r²SCAN", "program": "dft", "energy_above_hull_meV_per_atom": 0, "magnetic_order": "none"}, "notes_on_the_results": {"notes": ["Every transition is moved up by 0.39 eV, which makes the least direct gap 3.51 eV, as in HSE06. The band gap in HSE06 is 1.29 eV, and without phonons nothing is absorbed between the two.", "The transition across r²SCAN's least direct gap, at M, is forbidden or nearly so: its Kane energy 2|p|²/m is under 0.01 eV. The first transition at that point whose mean Kane energy is 1 eV or more lies 2.01 eV higher.", "Some polarisation reaches 1 per μm at 3.75 eV, and at 3.92 eV all of them do, a spread of 0.17 eV. By axis, it is first reached at 3.75 eV across c and 3.92 eV along c.", "Up to 11 eV, the mean ε₂, smoothed, has peaks of 23 at 4.8 eV and 31 at 5.6 eV.", "The mean index rises by 0.1683 from 656 to 486 nm, for an Abbe number of 12.7, which doesn't count, since with phonons the crystal would absorb some of that light across its indirect gap.", "Sunlight (AM1.5G) offers 36.1 mA/cm² above the band gap of 1.29 eV, of which a film 500 nm thick on a mirror, with no reflection at its front, absorbs 0.1 by direct transitions. With only the radiative loss of a perfect absorber with that gap, a film's efficiency would be 0.1%. With so indirect a gap a real film also absorbs with a phonon's help, as silicon does, and could be far more efficient.", "The remaining notes are on the crystal's structure and ground state.", "At its size, the gap in r²SCAN is typically 20 to 40% too narrow, by our tests, and can be under half the real one."]}, "run_times": {"this_property": ["HSE06 single point with band energies (5 atoms, 243 k-points, bands at 2 k-points): 9 s on 16 vCPUs (AMD EPYC).", "r²SCAN single point with independent-particle optics, 2 runs (5 atoms, 288 k-points): 4 s (1 k-point for the optics, 9 empty bands) and 14 s (16 empty bands) on 4 vCPUs (AMD EPYC).", "Together these used 3.6 vCPU-minutes."]}}